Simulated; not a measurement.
{"formula": "Ca2Pt3AgGe4", "space_group": "P-4m2", "property": "electric field gradients and quadrupole couplings", "method": {"name": "r²SCAN", "program": "dft", "known_error": "These runs use's own PAW data, which differ from the ground state's."}, "notes": ["The gradients are for atoms at rest. Vzz is the tensor's principal value of largest size. A coupling is the size of eQVzz/h, for the isotope's tabulated quadrupole moment Q (Stone, IAEA, INDC(NDS)-0833, 2021). A site's number counts its element's sites in the structure's order.", "Spin–orbit coupling is left out, which can move the gradients at and beside Pt. In our tests it moved some heavy elements' by next to nothing, and Bi's in Bi₂Se₃ by over half."], "caution": "Some of these results are doubtful; see the notes after them.", "structure": {"cell": {"a": 4.345, "c": 10.148}, "sites": [["Ca", "2g", 0, 0.5, 0.254], ["Pt", "1a", 0, 0, 0], ["Pt", "2g", 0, 0.5, 0.6224], ["Ag", "1b", 0.5, 0.5, 0], ["Ge", "1c", 0.5, 0.5, 0.5], ["Ge", "1d", 0, 0, 0.5], ["Ge", "2g", 0, 0.5, 0.8639]], "relaxed_in": "r²SCAN", "starting_structure": "a calculated one from the Alexandria database"}, "values": {"sites": {"Ca": {"Vzz_1e21_V_per_m2": 0.83, "asymmetry": 0.6, "isotope": "43Ca", "quadrupole_coupling_size_MHz": 0.82, "highest_NQR_line_MHz": 0.169}, "Pt1": {"Vzz_1e21_V_per_m2": 2.31, "asymmetry": 0.0, "Vzz_axis": "along c"}, "Pt2": {"Vzz_1e21_V_per_m2": -2.48, "asymmetry": 0.83, "Vzz_axis": "along c (towards a neighbouring Ge)"}, "Ag": {"Vzz_1e21_V_per_m2": 4.03, "asymmetry": 0.0}, "Ge1": {"Vzz_1e21_V_per_m2": -5.84, "asymmetry": 0.0, "isotope": "73Ge", "quadrupole_coupling_size_MHz": 27.7, "highest_NQR_line_MHz": 4.61}, "Ge2": {"Vzz_1e21_V_per_m2": -6.2, "asymmetry": 0.0, "isotope": "73Ge", "quadrupole_coupling_size_MHz": 29.4, "highest_NQR_line_MHz": 4.9}, "Ge3": {"Vzz_1e21_V_per_m2": 1.54, "asymmetry": 0.42, "isotope": "73Ge", "quadrupole_coupling_size_MHz": 7.31, "highest_NQR_line_MHz": 1.2}}}, "ground_state": {"method": "r²SCAN", "program": "dft", "energy_above_hull_meV_per_atom": 39, "magnetic_order": "none"}, "notes_on_the_results": {"notes": ["At Pt1, a coarser mesh of k-points changes the gradient by 11%.", "At Pt2, a coarser mesh of k-points changes the gradient by 10%.", "By Löwdin's projections in the DFT code, Pt1's d orbitals hold 9.05 electrons, and dxy + dx²−y² − (dxz + dyz)/2 − dz² is −0.02, with z along the axis of Vzz; Pt2's d orbitals hold 8.97 electrons, and dxy + dx²−y² − (dxz + dyz)/2 − dz² is −0.07, with z along the axis of Vzz. These counts move charge from anions to cations, so they compare only between sites with like neighbours, and to about 0.03 electron. A positive imbalance makes Vzz more positive, but uneven p orbitals, which aren't counted, often outweigh it.", "The gradient at Pt1 and Pt2 is what is left of large parts that cancel.", "At Ca, Ag, Ge1, Ge2 and Ge3, a coarser mesh of k-points may change the gradient by up to a quarter, or by 0.04 × 10²¹ V/m² where it is small.", "We haven't compared a gradient at Pt1 and Pt2 with measurement, so the known error doesn't cover it.", "Where the asymmetry is near 1, Vzz's sign and axis say little."]}, "run_times": {"this_property": ["r²SCAN single point with electric field gradients (10 atoms, 2,048 k-points): 3.0 min on 4 vCPUs (Intel Xeon).", "r²SCAN single point with electric field gradients on a coarser k-mesh as a check (10 atoms, 968 k-points): 84 s on 4 vCPUs (Intel Xeon).", "r²SCAN single point (10 atoms, 486 k-points): 45 s on 4 vCPUs (AMD EPYC).", "Together these used 20 vCPU-minutes."]}}